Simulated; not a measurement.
{"fragment": "C2", "formula": "C2", "face": "θ-CuAl₂(101)", "about": "Part of a network of reactions for the thermal atomic layer deposition of CuAl2 on itself. The slab was cut from the crystal at rev-vdW-DF2's lattice (a = 6.044, c = 4.870 Å), and is 6.3 Å thick, with its lowest 42% of atoms held and Al and Cu outermost. In rev-vdW-DF2 its surface energy is 20% above that of the lowest face that was tried, (001), at chemical potentials midway between those of the film's equilibria with its two neighbouring solids. In rev-vdW-DF2's tests of this slab with Cl, CO and an adatom, a finer k-mesh than the energies' moved an energy of adsorption by up to 0.03 eV (2.5%), a wider cell (where the site was the same) by 0.01 eV (1.1%), and more held layers by 0.11 eV (10.4%), where the percentages are of those energies' mean size. By rev-vdW-DF2's static energies this ending would take up more Al even at the film's Al-poor limit, so a lone fragment here binds to a face that would probably be partly covered. The film is taken to be this form of the crystal, though it may grow in another, or be amorphous.", "method": "Plane-wave PAW DFT. rev-vdW-DF2 made the structures and vibrations, from starts that learned potentials proposed, and r²SCAN+rVV10, optB88-vdW and RPBE are single points on those structures. optB88-vdW is close kin to rev-vdW-DF2, so their agreement shows little, and RPBE has no dispersion, so it binds large fragments too weakly. A star marks what is adsorbed. Each fragment is alone in its cell on a clean face, where a film that grows is crowded and rough. Energies are electronic, with no zero-point energy unless they say so. The slab is Al48Cu24, with its lowest 30 atoms held, in a cell of 1.41 nm² by 20 Å, with a dipole correction. Its k-mesh is 2×2 shifted for structures and 3×3 shifted for energies, which are extrapolated from a Gaussian smearing of 0.2 eV. Each energy had a search for lower electronic states. rev-vdW-DF2's also tested for a magnet, and the other methods have spin only where it found one. Free molecules and solids were relaxed in rev-vdW-DF2 too, in cells and meshes of their own, and each method has one cutoff for them and the slab. Atoms count as bonded within 1.22 times the sum of their covalent radii plus 0.1 Å, and hollows of different stacking aren't told apart. Wavenumbers are with the slab held still, so by the reduced mass the stretch of a bond to one of its atoms is too low, by up to about half where that atom is much the lighter.", "search": "The learned potential PET-MAD relaxed 40 starts, which were made by docking it at random sites. It then tried 16 changes to the lowest. Another learned potential relaxed 48 more starts. DFT relaxed 5 of the proposed structures.", "known_errors": ["Against 9 binding energies of H, O and small molecules on Ru, Rh and Ir, derived from measurements, the mean absolute error was 0.33 eV (29% of the mean size) in rev-vdW-DF2, 0.49 (43%) in r²SCAN+rVV10, 0.33 (29%) in optB88-vdW and 0.29 (25%) in RPBE. In rev-vdW-DF2, all of them were too strong. RPBE's error is mostly that of NH₃ and two alkanes, which it binds too weakly or not at all. In rev-vdW-DF2, 7 differences between them of over 0.2 eV (0.61 on average) were 25% off, and 100% had the right sign. So rev-vdW-DF2 missed our pass mark (0.2 eV and 25%, with differences under 50% off and 85% right in sign). Trends between faces are barely tested. No measured case had a halogen, a precursor or a large ligand, or was on Mo or a compound.", "No measured case had B, Si, P, a bare cluster or a C–C scission, and the error in an energy of formation grows with each atom.", "A random 75 early fragments were searched again, about three times as hard and from another seed. In rev-vdW-DF2 that found a state over 0.1 eV lower (3% of a mean formation energy) in 6 of them, by at most 0.8 eV. The larger ones among them had had about 50 to 65 starts on PET-MAD, where later ones have 112."], "formation_energy_eV": {"reaction": "2 CH4(g) → C2* + 4 H2(g)", "rev-vdW-DF2": 4.19, "r²SCAN+rVV10": 4.49, "optB88-vdW": 4.07, "RPBE": 4.92, "range": "0.85 eV, 19% of their mean size (0.42 eV without RPBE)", "signs": "agree"}, "formation_energy_per_atom_eV": {"rev-vdW-DF2": 2.1, "r²SCAN+rVV10": 2.24, "optB88-vdW": 2.03, "RPBE": 2.46}, "in_rev-vdW-DF2": {"bonded": "C to 2 Al and 1 Cu; C to 3 Al", "bonds_to_the_slab_Å": {"C1–Cu(s)": [2.03], "C1–Al(s)": [2.04, 2.19], "C2–Al(s)": [2.01, 2.11, 2.13]}, "own_bonds_Å": {"C1–C2": 1.32}, "bader_charge_e": -2.4, "bader_charges_e": {"C1": -1.03, "C2": -1.38}, "work_function_eV": {"clean": 4.6, "with_it": 4.55}, "d_band_centre_of_the_bonded_atoms_when_clean_eV": -3.3, "largest_move_of_a_slab_atom_Å": 0.76, "wavenumbers_cm-1": "204 311 376 433 456 1441", "poses_and_their_eV_above_it_on_the_structures_mesh": [["C to 2 Al and 1 Cu; C to 3 Al", 0.0], ["C to 2 Al and 1 Cu; C to 3 Al", 0.22], ["C to 2 Al and 1 Cu (×2)", 0.38], ["C to 1 Al and 1 Cu (×2)", 0.43], ["C to 1 Al and 1 Cu (×2)", 0.47]], "structure_Å": "C1 0.00 0.00 0.13; C2 1.10 0.69 -0.07; Al(s) -0.45 2.10 -0.27; Cu(s) -1.99 0.09 -0.29; Al(s) -0.47 -1.99 0.15; Al(s) 2.04 0.05 -1.87; Al(s) 2.53 2.10 0.03"}, "notes_on_the_results": {"doubts": ["It moves an atom of the slab by 0.76 Å, so it doesn't simply lie on the face as that was cut."]}, "run_times": ["a search for a fragment's poses with the learned potential PET-MAD (74 atoms): 202 s on 16 vCPUs (Intel Xeon).", "relaxations with a learned potential, and not DFT (74 atoms): 7 s on one shared H100.", "rev-vdW-DF2 relaxation of a slab, 6 runs (72 to 74 atoms): 43 to 101 s each on 16 vCPUs (AMD EPYC, Intel Xeon).", "rev-vdW-DF2 single point on a slab, with a search for lower electronic states, 3 runs (72 to 74 atoms): 13 to 301 s each on 16 vCPUs (AMD EPYC, Intel Xeon).", "r²SCAN+rVV10 single point on a slab, with a search for lower electronic states, 2 runs (72 to 74 atoms): 148 to 169 s each on 16 vCPUs (AMD EPYC, Intel Xeon).", "optB88-vdW single point on a slab, with a search for lower electronic states, 2 runs (72 to 74 atoms): 34 to 45 s each on 16 vCPUs (AMD EPYC).", "RPBE single point on a slab, with a search for lower electronic states, 2 runs (72 to 74 atoms): 29 to 50 s each on 16 vCPUs (AMD EPYC, Intel Xeon).", "rev-vdW-DF2 force constants of an adsorbate by finite differences in the DFT code (74 atoms): 165 s on 16 vCPUs (AMD EPYC)."]}